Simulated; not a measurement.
{"formula": "Zn2SiSe4", "space_group": "I-42m", "property": "band gap under pressure", "method": {"name": "r²SCAN, from cells of slightly less and more volume with the shape and atoms relaxed, at 0 K", "program": "dft", "known_error": "In our tests of r²SCAN on nine mostly stiff crystals without moments, the gap's dE/d ln V was on average 1.0 eV from the measured one and its dE/dP 7 meV per GPa, though a soft crystal's error per GPa can be many times that."}, "notes": ["The remaining notes are on the crystal's structure and ground state.", "The gap in r²SCAN is typically 20 to 30% too narrow, by our tests."], "caution": "Some of these results are doubtful; see the notes after them.", "structure": {"cell": {"a": 5.719, "c": 10.269}, "sites": [["Zn", "4d", 0, 0.5, 0.25], ["Si", "2a", 0, 0, 0], ["Se", "8i", 0.2429, 0.2429, 0.1135]], "relaxed_in": "r²SCAN", "starting_structure": "a calculated one, made by putting other elements into a structure from the Materials Project or the Crystallography Open Database and relaxing it with the learned potential PET-OMat"}, "values": {"gap_slope_with_pressure_meV_per_GPa": 127, "gap_slope_with_log_volume_eV": -5.41, "least_direct_gap_slope_with_log_volume_eV": null, "hydrostatic_bulk_modulus_GPa": 42.7}, "ground_state": {"method": "r²SCAN", "program": "dft", "energy_above_hull_meV_per_atom": 12, "band_gap_eV": 2.58, "magnetic_order": "none"}, "notes_on_the_results": {"notes": ["With 2% less and more volume (steps of 0.02 in ln V), and the shape and atoms relaxed, the pressure changes by +0.89 and −0.82 GPa, which is a bulk modulus of 42.7 GPa. Each 1% of volume changes a by 0.40% and c by 0.21%.", "The r²SCAN gap changes by +107 meV when squeezed and by −109 meV when stretched, so dE/d ln V is −5.41 eV and dE/dP is 126.6 meV per GPa.", "The least direct gap changes by +70 meV when squeezed and by −98 meV when stretched. Those make no single slope. The squeezed side alone gives a dE/d ln V of −3.50 eV and the stretched side −4.92, and neither counts as a result."]}, "run_times": {"this_property": ["r²SCAN relaxation in a fixed cell, 5 runs (7 atoms, 245 k-points): from 13 s (1 step) to 28 s (4 steps) on 4 vCPUs (AMD EPYC), summing to 99 s.", "r²SCAN single point with band energies, 3 runs (7 atoms, 75 k-points, bands at 38 k-points): 15 s each on 4 vCPUs (AMD EPYC), summing to 45 s.", "Together these used 9.6 vCPU-minutes."]}}